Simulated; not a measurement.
{"formula": "LaNiPdSnSb", "space_group": "P4/nmm", "property": "relaxed structure and formation energy", "method": {"name": "r²SCAN", "program": "dft", "known_error": "On compounds other than oxides and halides in our tests, it missed measured formation enthalpies by 0.06 eV per atom and volumes by 1.6% on average. Its competing phases and elements may have used any of our builds. Put on one zero, their energies agreed within 0.13 meV per atom in nine of ten, but about one magnetic run in fifty ended in another state."}, "notes": ["A learned potential took the relaxation's first steps, and DFT finished it. No distortion of lower symmetry was looked for, except any that an order of spins or orbitals brings, so the crystal may be unstable against one.", "The values with spin–orbit coupling rest on a further run, with no atom moved. All the others leave it out.", "The hull is built from a list of measured and predicted phases of these elements, in the same method. Most of those were relaxed by a learned potential and then loosely by DFT, which in a few left the potential's cell as it was.", "In our tests the cohesive energies of 22 transition metals missed by 0.4 eV per atom on average, and a compound carries its elements' errors in proportion.", "The states at the Fermi level are averaged over about 0.1 eV.", "Our list of phases has no other structure of this formula, so none was compared.", "r²SCAN puts grey tin, the reference for Sn, about 0.1 eV per atom too far below white tin, the metal (against the real difference in Mehl et al., arXiv:2010.07168). So a metal's formation energy can be about 0.1 eV too high for each Sn atom, as our fit to measured intermetallics also finds, with a wide scatter. That changes its energy above the hull only where elemental Sn is a competing phase."], "structure": {"origin_choice": 2, "cell": {"a": 4.509, "c": 10.445}, "sites": [["La", "2c", 0.25, 0.25, 0.2478], ["Ni", "2c", 0.25, 0.25, 0.6202], ["Pd", "2a", 0.75, 0.25, 0], ["Sn", "2b", 0.75, 0.25, 0.5], ["Sb", "2c", 0.25, 0.25, 0.8579]], "relaxed_in": "r²SCAN", "before_relaxation": {"source": "a calculated one from the Open Quantum Materials Database", "space_group": "P4/nmm", "origin_choice": 2, "cell": {"a": 4.53, "c": 10.456}, "sites": [["La", "2c", 0.25, 0.25, 0.2478], ["Ni", "2c", 0.25, 0.25, 0.6207], ["Pd", "2a", 0.75, 0.25, 0], ["Sn", "2b", 0.75, 0.25, 0.5], ["Sb", "2c", 0.25, 0.25, 0.8579]]}}, "values": {"formation_energy_eV_per_atom": -0.844, "energy_above_hull_meV_per_atom": 9, "cohesive_energy_eV_per_atom": 4.54, "band_gap_eV": 0.0, "states_at_fermi_level_per_eV_per_atom": 0.4, "unenhanced_sommerfeld_coefficient_mJ_per_K2_per_mol_of_atoms": 0.94, "density_g_per_cm3": 8.52, "volume_Å3_per_atom": 21.23, "magnetic_order": "none", "formation_energy_with_spin_orbit_eV_per_atom": -0.841, "band_gap_with_spin_orbit_eV": 0.0, "states_at_fermi_level_with_spin_orbit_per_eV_per_atom": 0.4, "dimensions_of_bonding": 3, "is_polar": false, "nearest_neighbours_Å": {"Ni–Sb": 2.48, "Ni–Sn": 2.58, "Pd–Sb": 2.7, "La–Sb": 3.37}, "neighbours": {"La": "4 Sb at 3.37 Å, 4 Pd at 3.43 Å, 4 Sn at 3.47 Å and 4 Ni at 3.47 Å", "Ni": "1 Sb at 2.48 Å, 4 Sn at 2.58 Å and 4 La at 3.47 Å", "Pd": "4 Sb at 2.70 Å, 4 Pd at 3.19 Å and 4 La at 3.43 Å", "Sn": "4 Ni at 2.58 Å, 4 Sn at 3.19 Å and 4 La at 3.47 Å", "Sb": "1 Ni at 2.48 Å, 4 Pd at 2.70 Å and 4 La at 3.37 Å"}, "lowest_mixture_of_other_formulas": [{"formula": "LaPdSb", "space_group": "P6_3/mmc", "share_of_atoms": 0.5, "formation_energy_eV_per_atom": -1.268, "structure_is_from": "the Materials Project"}, {"formula": "Ni6Sn5", "space_group": "C2/c", "share_of_atoms": 0.367, "formation_energy_eV_per_atom": -0.226, "structure_is_from": "our own calculations"}, {"formula": "LaSb", "space_group": "Fm-3m", "share_of_atoms": 0.067, "formation_energy_eV_per_atom": -1.534, "structure_is_from": "the Materials Project"}, {"formula": "PdSn", "space_group": "Pnma", "share_of_atoms": 0.067, "formation_energy_eV_per_atom": -0.503, "structure_is_from": "the Materials Project"}], "energy_above_that_mixture_meV_per_atom": 9}, "notes_on_the_results": {"notes": ["The formation energy is relative to double hcp La, ferromagnetic fcc Ni, fcc Pd (ferromagnetic in r²SCAN, unlike the real metal; the moments lower that metal by about 10 meV per Pd atom), grey Sn and rhombohedral Sb.", "No lower state came from starting with parallel or opposed spins."]}, "run_times": {"relaxation_and_ground_state": ["The learned potential PET-OMat, first guess at the structure, which DFT may not use (10 atoms): 10 s on 4 vCPUs (AMD EPYC).", "r²SCAN single point, 9 runs: from 10 s (10 atoms, 144 k-points, light settings) to 38 s (20 atoms, 72 k-points, spin-polarised, light settings) on 4 vCPUs (AMD EPYC), summing to 3.2 min.", "r²SCAN single point, 2 runs (20 atoms, 72 k-points, spin-polarised, light settings): 18 to 20 s each on 16 vCPUs (AMD EPYC).", "r²SCAN relaxation (10 atoms, 196 k-points, 5 steps): 11 s on 16 vCPUs (AMD EPYC).", "r²SCAN single point with band energies (10 atoms, 216 k-points, bands at 121 k-points): 9 s on 16 vCPUs (AMD EPYC).", "r²SCAN single point with density of states (10 atoms, 147 k-points, 1,176-point k-mesh for the density of states): 10 s on 16 vCPUs (AMD EPYC).", "r²SCAN+SOC single point with density of states (10 atoms, 147 k-points, 1,176-point k-mesh for the density of states): 35 s on 16 vCPUs (AMD EPYC).", "Together these used 41 vCPU-minutes."]}}